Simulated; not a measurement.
{"guest": "Pt", "face": "Co(0001)", "about": "Pt in place of Co, from the face inwards. That bears on whether it gathers at the face of a growing film of Co, or is buried in it.", "method": "Plane-wave PAW DFT in VASP 6.6.1, with its usual datasets at 450 eV. rev-vdW-DF2 made the structures, from the proposals of the learned potential PET-MAD. RPBE, BEEF-vdW and r²SCAN+rVV10 are single points on those, with all lengths scaled to each one's own lattice. The face is an ideal one, in a small cell with no other defect, and energies are electronic unless they say otherwise. The slab is Co54, 10.0 Å thick with its lowest 18 atoms held, in a cell of 0.48 nm² by 23.5 Å. Its k-mesh is 3×3 for structures and 5×5 for energies, which are extrapolated from a Gaussian smearing of 0.2 eV, and have a dipole correction. The slab is a ferromagnet in every run, and rev-vdW-DF2's nonlocal term has its form for spin. Against rev-vdW-DF2's, lengths are +1.7% in RPBE, +1.2% in BEEF-vdW, -0.2% in r²SCAN+rVV10. The guest is counted from solid Pt, and the atom that it replaces from ferromagnetic solid Co.", "search": "One Co atom was replaced in each of 3 of its planes. At each site, PET-MAD relaxed 32 starts up to 1.5 Å off the site, and DFT the lowest one or two that stayed within 2.4 Å of it and left the other atoms on theirs. Any structure in which whole planes of the film had slid was set aside, even if lower, since these values are for the unfaulted film. The guest may be lower between the atoms, on top of the face, or where a neighbour has filled the site, none of which is sought here, and nor is any barrier.", "known_errors": ["Our check against measurements, mostly quoted ones, had only lone atoms in pure metals, with no halogen and only two on a lattice site. It added the interstitials' zero-point energies. For the deepest H's energy against the enthalpy of solution in the bulk, in 14 cases (H), rev-vdW-DF2 was off by a mean 0.11 eV (24% of their mean size), and by 21% in the changes between them, which met our mark. The first figure is 42% in RPBE, 52% in BEEF-vdW and 23% in r²SCAN+rVV10. For the face's state against the deepest, beside the enthalpy of segregation, in 15 cases (C, S, Si and H), rev-vdW-DF2 was off by a mean 0.29 eV (23% of their mean size), and by 56% in the changes between them, which missed our mark. The first figure is 25% in RPBE, 25% in BEEF-vdW and 30% in r²SCAN+rVV10. Those on a lattice site were off by 0.70 eV (50%) and 0.75 eV (79%), against measurements that we had marked beforehand as weak.", "In random samples, the differences between a case's states and tops moved by a mean 0.01 eV (1% of their mean size) and at most 0.10 eV, in 174 cases, with two more k-points each way in rev-vdW-DF2. Lone atoms' formation energies then moved by a mean 0.01 eV (1% of their mean size) and at most 0.14 eV, in 171 cases. The Bader charges' grid wasn't tested.", "Our DFT code, a second code with its own datasets, differed on the energies between states and tops by a mean 0.02 eV (1% of their mean size) and at most 0.14 eV, in 122 cases, and in r²SCAN+rVV10 by a mean 0.02 eV (1% of their mean size) and at most 0.15 eV, in 122 cases. It didn't repeat the formation energies.", "On lattice sites, a larger slab moved those differences in rev-vdW-DF2 by a mean 0.11 eV (13% of their mean size) and at most 0.53 eV, in 18 cases, and the formation energies by a mean 0.09 eV (5% of their mean size) and at most 0.59 eV, in 20 cases.", "Between the atoms, a larger slab moved those differences in rev-vdW-DF2 by a mean 0.08 eV (4% of their mean size) and at most 0.37 eV, in 9 cases, and the formation energies by a mean 0.05 eV (4% of their mean size) and at most 0.20 eV, in 9 cases.", "With three times the starts, on the same potential, 1 of 119 states and 1 of 15 tops were new or over 0.05 eV lower."], "sites": [{"site_under_the_outermost_atoms_Å": 0.0, "the_guest_lies": "in the site", "formation_energy_eV": {"rev-vdW-DF2": -0.65, "RPBE": -0.74, "BEEF-vdW": -0.66, "r²SCAN+rVV10": -0.81, "range": "0.16 eV, 22% of their mean size", "signs": "agree"}, "energy_over_that_at_4.0_Å_eV": {"rev-vdW-DF2": -0.57, "RPBE": -0.54, "BEEF-vdW": -0.58, "r²SCAN+rVV10": -0.62, "range": "0.08 eV, 14% of their mean size", "signs": "agree"}, "in_rev-vdW-DF2": {"move_off_the_site_Å": 0.19, "height_over_the_clean_face's_outermost_atoms_Å": 0.19, "nearest_neighbours_Å": {"Co": [2.52, 2.52, 2.52, 2.52, 2.52, 2.52, 2.57, 2.57, 2.57]}, "bader_charge_e": -0.68, "largest_move_of_a_film_atom_Å": 0.05, "change_of_the_cell's_moment_μB": -1.1, "it_and_its_neighbours_Å": "Pt 0.00 0.00 0.19; Co 1.26 -2.18 0.01; Co 2.52 0.00 0.01; Co -1.26 -2.18 0.01; Co 1.26 2.18 0.01; Co -2.52 0.00 0.01; Co -1.26 2.18 0.01; Co 1.25 0.72 -1.94; Co 0.00 -1.44 -1.94; Co -1.25 0.72 -1.94"}}, {"site_under_the_outermost_atoms_Å": 1.9, "the_guest_lies": "in the site", "formation_energy_eV": {"rev-vdW-DF2": 0.07, "RPBE": -0.04, "BEEF-vdW": 0.07, "r²SCAN+rVV10": -0.05, "range": "0.12 eV, of values near zero", "signs": "differ"}, "energy_over_that_at_4.0_Å_eV": {"rev-vdW-DF2": 0.15, "RPBE": 0.15, "BEEF-vdW": 0.16, "r²SCAN+rVV10": 0.15, "range": "0.01 eV, 7% of their mean size", "signs": "agree"}, "in_rev-vdW-DF2": {"move_off_the_site_Å": 0.02, "height_over_the_clean_face's_outermost_atoms_Å": -1.93, "nearest_neighbours_Å": {"Co": [2.5, 2.5, 2.51, 2.52, 2.52, 2.52, 2.52, 2.52, 2.52, 2.53, 2.53, 2.53]}, "bader_charge_e": -0.67, "largest_move_of_a_film_atom_Å": 0.11, "change_of_the_cell's_moment_μB": -0.9, "it_and_its_neighbours_Å": "Pt 0.00 0.00 -1.93; Co -1.28 -0.74 0.10; Co 1.28 -0.74 0.10; Co 0.00 1.48 0.10; Co 1.26 -2.18 -1.91; Co -1.26 -2.18 -1.91; Co 2.52 0.00 -1.91; Co -2.52 0.00 -1.91; Co -1.25 2.18 -1.91; Co 1.25 2.18 -1.91; Co 1.26 -0.73 -3.99; Co -1.26 -0.73 -3.99; Co 0.00 1.46 -3.99"}}, {"site_under_the_outermost_atoms_Å": 4.0, "the_guest_lies": "in the site", "formation_energy_eV": {"rev-vdW-DF2": -0.08, "RPBE": -0.19, "BEEF-vdW": -0.08, "r²SCAN+rVV10": -0.2, "range": "0.12 eV, 87% of their mean size", "signs": "agree"}, "in_rev-vdW-DF2": {"move_off_the_site_Å": 0.05, "height_over_the_clean_face's_outermost_atoms_Å": -3.92, "nearest_neighbours_Å": {"Co": [2.52, 2.52, 2.52, 2.52, 2.52, 2.52, 2.52, 2.52, 2.52, 2.53, 2.53, 2.53]}, "bader_charge_e": -0.69, "largest_move_of_a_film_atom_Å": 0.1, "change_of_the_cell's_moment_μB": -0.9, "it_and_its_neighbours_Å": "Pt 0.00 0.00 -3.92; Co 1.25 -2.18 -3.94; Co 2.52 0.01 -3.94; Co -1.25 -2.18 -3.94; Co 1.26 2.18 -3.94; Co -2.52 0.01 -3.94; Co -1.26 2.18 -3.94; Co 0.00 -1.46 -5.97; Co 1.26 0.73 -5.97; Co -1.26 0.73 -5.97; Co 1.26 0.73 -1.85; Co 0.00 -1.46 -1.85; Co -1.26 0.73 -1.85"}}], "run_times": ["rev-vdW-DF2 single points on a crystal at several volumes in VASP, 2 runs (1 to 2 atoms): 353 to 432 s each on 16 vCPUs (AMD EPYC, Intel Xeon).", "RPBE single points on a crystal at several volumes in VASP, 2 runs (1 to 2 atoms): 21 to 76 s each on 16 vCPUs (AMD EPYC).", "BEEF-vdW single points on a crystal at several volumes in VASP, 2 runs (1 to 2 atoms): 399 to 467 s each on 16 vCPUs (AMD EPYC).", "r²SCAN+rVV10 single points on a crystal at several volumes in VASP, 2 runs (1 to 2 atoms): 132 to 214 s each on 16 vCPUs (AMD EPYC).", "a search with the learned potential PET-MAD, 4 runs (54 atoms): 42 to 50 s each on 16 vCPUs (AMD EPYC, Intel Xeon).", "rev-vdW-DF2 relaxation of a slab in VASP, with the learned potential PET-MAD choosing the steps, 5 runs (54 atoms): 1,982 to 2,929 s each on 16 vCPUs (AMD EPYC, Intel Xeon).", "rev-vdW-DF2 single point on a slab in VASP, with Bader's charges by critic2, 4 runs (54 atoms): 1,333 to 2,401 s each on 16 vCPUs (AMD EPYC, Intel Xeon).", "RPBE, BEEF-vdW and r²SCAN+rVV10 single points on a slab in VASP, 4 runs (54 atoms): 6,337 to 9,127 s each on 16 vCPUs (AMD EPYC, Intel Xeon)."]}